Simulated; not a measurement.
{"formula": "NdIrGe2", "space_group": "Immm", "property": "optical response and colour of a metal", "method": {"name": "r²SCAN", "program": "our DFT code", "known_error": "In our tests on 21 metals, its reflectance near 633 nm missed the measured one by 4 percentage points in the median, but by 19 to 28 in copper, TiN and AuAl₂, and in an earlier test by 38 in VN."}, "notes": ["The spectrum is that of independent particles, without local fields or spin–orbit coupling. The free electrons' damping isn't calculated, but taken as 0.1 eV. The transitions between bands are smeared by 0.1 eV, and their lifetimes, which would smooth peaks and dips, are left out.", "A reflectance is a flat surface's at normal incidence, and the colour is that of its mirror reflection in daylight. They and ε are means over polarisations. The film is free-standing and has that mean ε, and the sunlight is AM1.5G. The sphere is far smaller than the wavelength, and a value for a range is a mean over photon energy.", "The 4f electrons of Nd are held in the core, so every transition from or to them is missing.", "The lowest plasmon is taken as the first energy at which ε₁ rises through zero with an ε₂ under 2, or under 5 if that zero is sharp. The strongest peak of energy loss can lie far higher. Over 8 eV ε₁ often grazes zero, so the plasmon can be many eV wide, and another zero could have counted. Its energy hasn't been tested against measurement.", "The remaining notes are on the crystal's structure and ground state.", "Nd is calculated as trivalent, with its 4f electrons held in the core, so their moment and levels are left out. Its PAW file is pslibrary's, regenerated with an added f projector that was set by agreement with VASP.", "The ground state's values with spin–orbit coupling are our DFT code's without it, plus the changes that VASP finds in r²SCAN, since our DFT code can't add it with our PAW files that hold 4f electrons in the core."], "caution": "The crystal's structure or ground state is in some doubt; see the notes after the results.", "values": {"unscreened_plasma_energy_of_free_electrons_eV": 3.12, "least_unscreened_plasma_energy_over_polarisations_eV": 2.21, "polarisation_of_plasmon_and_onset": "along a", "lowest_plasmon_eV": 16.68, "interband_onset_eV": null, "reflectance_percent": {"450 nm": 44, "550 nm": 42, "633 nm": 44, "650 nm": 44}, "permittivity_at_633_nm": {"ε1": 6.7, "ε2": 15}, "interband_ε2": {"0.5 eV": 46, "0.75 eV": 27, "1 eV": 27, "1.25 eV": 18, "1.5 eV": 16, "2 eV": 15, "3 eV": 14, "5 eV": 11}, "colour_CIELAB": {"L*": 71, "a*": 1, "b*": -1, "C*": 2}, "sunlight_absorbed_by_an_opaque_piece_percent": 51, "daylight_through_a_10_nm_film_percent": 30, "width_of_hyperbolic_range_eV": 0.0, "absorption_of_a_small_sphere_in_water_um2_per_um3": {"400 to 700 nm": 12, "700 to 1350 nm": 6.9}, "mean_interband_ε2_from_800_to_2500_nm": 25}, "structure": {"cell": {"a": 4.374, "b": 8.95, "c": 16.222}, "sites": [["Nd", "4g", 0, 0.241, 0], ["Nd", "4i", 0, 0, 0.2068], ["Ir", "8l", 0, 0.2469, 0.3536], ["Ge", "4i", 0, 0, 0.4218], ["Ge", "4j", 0.5, 0, 0.0773], ["Ge", "8l", 0, 0.3447, 0.1992]], "relaxed_in": "r²SCAN", "starting_structure": "a calculated one from the Materials Project"}, "ground_state": {"method": "r²SCAN", "program": "our DFT code", "energy_above_hull_meV_per_atom": 0, "magnetic_order_without_4f_moments": "none"}, "notes_on_the_results": {"notes": ["The free electrons' plasma energy is 3.12 eV (4.4 along a, 2.2 along b and 2.3 along c). The plasmon is given for light polarised along a, where the crystal conducts best. That polarisation's ε₁ first rises through zero at 1.31 eV, but with an ε₂ of 12 that is too damped to count as a plasmon. The lowest zero that is sharp, or has little loss, is the plasmon at 16.68 eV.", "For light polarised along a, the ε₂ of the transitions between bands is already over 1 at 0.3 eV, the lowest energy that is looked at, so no onset is given. A clear window, in which it stays under 1 just above the plasmon, is looked for only where the plasmon lies under 5 eV.", "At 633 nm, by axis, ε is 3.5 + 10i along a, 11 + 14i along b and 5.5 + 22i along c. Depending on the polarisation, it reflects 38% along a, 42% along b and 52% along c, a contrast of 14 points.", "The absorption of a small sphere of it in water has no strong, clear peak between 0.5 and 5 eV, but rises to 43 μm² per μm³ by 5 eV. The sphere's plasmon needs ε₁ near −3.5 and a small ε₂.", "From 4.47 eV to 5.77 eV, ε₁ is negative for one polarisation and positive for another, and that is the widest of several such stretches. But to count as hyperbolic it has to be larger in size than ε₂ in both, and no such range is 0.05 eV wide. Within that stretch it comes nearest at 4.76 eV, where ε is 2.2 + 13i along a, −2.7 + 14i along b and 0.82 + 9.6i along c.", "The remaining notes are on the crystal's structure and ground state.", "Learned potentials relaxed some other structures of this formula and put them higher, and DFT didn't calculate them, so one may still be lower."]}, "run_times": {"this_property": ["Our DFT code, r²SCAN single point with independent-particle optics (16 atoms, 225 k-points, 246 bands, k·p interpolation between the k-points): 83 s on 16 vCPUs (AMD EPYC)."]}}